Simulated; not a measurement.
{"formula": "Rb2U2SnSe6", "space_group": "C2/m", "property": "Bader charges", "method": {"name": "r²SCAN+rVV10, with Bader's analysis of the density", "program": "our DFT code", "known_error": "In our tests on over 100 crystals, our DFT code's and VASP's mean charges of an element differed by 0.01 e in the median, and by about 0.3 e at most, in perchlorates, where our DFT code's match a calculation with all the electrons."}, "notes": ["A Bader charge is not an oxidation state: in a salt it's usually smaller, and in an alloy it also counts how the atoms share the space.", "Our own script averages the atoms' charges, and gives any maximum of the density on a bond between two like atoms of a non-metal or metalloid to those atoms.", "Electrons between the atoms, as in an electride, count as an atom's unless the density has a maximum there.", "The values leave out spin–orbit coupling.", "The remaining notes are on the crystal's structure and ground state.", "A partly filled 5f shell has several states in r²SCAN, and a calculation can end in one that is up to 0.1 eV per atom above the lowest, with another gap and another ranking of the magnetic orders.", "The ground state's moments on uranium are the spins alone, without the orbital moments that spin–orbit coupling brings. The real moments on uranium, and their order, may be quite different, or they may vanish.", "r²SCAN puts the filled 5f levels of uranium too high and the empty ones too low, which can close a gap, and then makes its magnetic order unreliable.", "The ground state's two gaps alone don't show whether spin–orbit coupling has inverted the bands.", "r²SCAN+rVV10 can give a metal moments that are too large, or that the real one lacks, and can choose the wrong order."], "caution": "The crystal's structure or ground state is in some doubt; see the notes after the results.", "structure": {"cell": {"a": 7.323, "b": 12.722, "c": 8.271, "beta": 106.04}, "sites": [["Rb", "4g", 0, 0.159, 0], ["U", "4h", 0, 0.3339, 0.5], ["Sn", "2c", 0, 0, 0.5], ["Se", "4i", 0.2906, 0, 0.3039], ["Se", "8j", 0.2357, 0.1758, 0.6949]], "relaxed_in": "r²SCAN+rVV10", "starting_structure": "a calculated one from the Alexandria database"}, "values": {"mean_charges_e": {"Rb": 0.81, "U": 1.95, "Sn": 0.96, "Se": -1.08}, "mean_basin_volumes_Å3": {"Rb": 29.5, "U": 21.1, "Sn": 24.3, "Se": 38.0}}, "ground_state": {"method": "r²SCAN+rVV10", "program": "our DFT code", "energy_above_hull_meV_per_atom": 1, "magnetic_order": "ferromagnetic", "kind_of_order_is_decided_in_this_method": false}, "notes_on_the_results": {"notes": ["The basins leave out 4% of the cell, where the density is under 0.001 electrons per bohr³.", "The remaining notes are on the crystal's structure and ground state.", "The magnetic order is undecided, since the lowest states are too close to rank with confidence."]}, "run_times": {"this_property": ["Our DFT code, r²SCAN+rVV10 single point with Bader charges (11 atoms, 240 k-points, spin-polarised): 3.0 min on 16 vCPUs (Intel Xeon)."]}}